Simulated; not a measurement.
{"formula": "Ni2P", "space_group": "P-62m", "property": "dilute substitutional solute", "of": {"solute": "Mn"}, "method": {"name": "r²SCAN supercell, relaxed in a fixed cell and corrected for its strain", "program": "dft", "known_error": "In pure non-magnetic metals, plain r²SCAN missed 22 measured heats of solution by 0.13 eV on average and up to 0.5, 32 changes of volume by 0.6 Å³ and up to 3.8, with transition metals' the worst, and 18 bindings with a vacancy by 0.07 eV and up to 0.2, and all three heats at saturation were 0.3 to 0.7 eV too high; no compound was checked."}, "notes": ["One atom of Mn took the place of one of Ni or P in a supercell of 81 atoms that repeats every 10.1 Å, and the atoms were relaxed in the fixed cell. Each of four unlike sites was calculated.", "An element's sites are numbered in the order in which the structure lists them.", "The remaining notes are on the crystal's structure and ground state.", "A real form can lie above another if it is made at high pressure or temperature. DFT can also misrank two forms, as r²SCAN puts rutile above anatase, and hcp Co above bcc."], "values": {"replaces": "Ni", "site": ["Ni", "3f", 0.4009, 0, 0], "heat_of_solution_from_its_element_eV": -0.89, "chemical_potential_of_the_replaced_atom_for_that_heat_from_its_element_eV": -0.44, "heat_of_solution_at_saturation_eV": 0.0, "change_of_volume_Å3_per_solute_atom": 1.8, "solute_moment_μB": 2.8}, "structure": {"cell": {"a": 5.809, "c": 3.353}, "sites": [["Ni", "3f", 0.4009, 0, 0], ["Ni", "3g", 0.7412, 0, 0.5], ["P", "1a", 0, 0, 0], ["P", "2d", "1/3", "2/3", 0.5]], "relaxed_in": "r²SCAN", "starting_structure": "a measured one from the Crystallography Open Database"}, "ground_state": {"method": "r²SCAN", "program": "dft", "energy_above_hull_meV_per_atom": 33, "magnetic_order": "none"}, "notes_on_the_results": {"notes": ["Its heat of solution on Ni1 is −0.89 eV, counted from antiferromagnetic δ-Mn (space group Im-3m, lower in r²SCAN than its usual form), so dissolving it gives off heat. That is for the growth of the host that favours the solute most, with a chemical potential, counted from the element at 0 K, of −0.44 eV for Ni, in equilibrium with solid Ni₁₁P₈ (structure by analogy) and solid Ni₁₂P₅ from the Materials Project. The heat would be −0.49 eV on Ni2, 0.45 eV on P2 and 1.06 eV on P1, in the growth that favours each. At saturation the heat on Ni1 is 0.00 eV, with chemical potentials, counted from the elements at 0 K, of −0.88 eV for Mn and −0.44 eV for Ni, in equilibrium with solid Ni₁₁P₈ (structure by analogy), solid Ni₁₂P₅ from the Materials Project and solid MnNiP from the Materials Project. That heat depends on how stable solid Ni₁₁P₈ really is, for which only a predicted structure was used. With little or no cost even then, it may dissolve far beyond the dilute limit, or form a compound that isn't listed.", "With the Mn on Ni1, relaxing moves the nearest atoms: 5 P by 0.01 Å outwards on average; 6 Ni by 0.04 Å outwards. The Mn ends 0.03 Å off the site, and as nearest neighbours has 5 P at 2.34 to 2.45 Å and 6 Ni at 2.62 to 2.70 Å. By the cell's stress and the host's bulk modulus, each atom of Mn would swell the crystal by 1.8 Å³, or 17% of a mean atom's volume. The Mn has a moment of 2.83 μB. A real solute's may fluctuate or be screened, which this calculation can't show, and its size and heat depend on it. The cell has a net moment of 2.31 μB, along the solute's.", "On Ni2 the Mn would change the volume by +0.8 Å³, has a moment of 1.48 μB, and has 4 P at 2.16 to 2.23 Å and 4 Ni at 2.63 to 2.66 Å. On P2 it would change the volume by +3.9 Å³, has a moment of 3.82 μB, and has 9 Ni at 2.36 to 2.59 Å. On P1 it would change the volume by +4.8 Å³, has a moment of 3.84 μB, and has 9 Ni at 2.41 to 2.45 Å.", "No site between the atoms was calculated. Each cell was relaxed again after the Mn had been pushed 0.3 Å off its place, so that no symmetry could hold it. That gained no more than 0.02 eV. A lower form may still have been missed. Zero-point motion and the entropy of vibrations are left out.", "The remaining notes are on the crystal's structure and ground state.", "The crystal lies 33 meV per atom above another structure of this formula, one from Alexandria in space group Fm-3m."]}, "run_times": {"this_property": ["Choice of a supercell: 2 s on 16 vCPUs (AMD EPYC).", "r²SCAN single point, 3 runs (9 atoms, 1,944 k-points): 27 to 33 s each on 4 vCPUs (AMD EPYC), summing to 88 s.", "r²SCAN single point, 8 runs (81 atoms, spin-polarised): from 68 s (3×3×3 k-mesh) to 13 min (6×6×6 k-mesh) on 16 vCPUs, summing to 36 min.", "r²SCAN relaxation in a fixed cell, 16 runs (81 atoms, 3×3×3 k-mesh): from 37 s (4 steps) to 4.2 min (spin-polarised, 5 steps) on 16 vCPUs (AMD EPYC), summing to 34 min.", "Together these used 19 vCPU-hours.", "Its runs, timed or not, include those on the perfect crystal, but not any shared ones behind its elements' energies and its competing phases."]}}